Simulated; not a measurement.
{"formula": "La3ScO", "space_group": "Pm-3m", "property": "Bader charges", "method": {"name": "r²SCAN+rVV10, with Bader's analysis of the density", "program": "our DFT code", "known_error": "In our tests on over 100 crystals, our DFT code's and VASP's mean charges of an element differed by 0.01 e in the median, and by about 0.3 e at most, in perchlorates, where our DFT code's match a calculation with all the electrons."}, "notes": ["A Bader charge is not an oxidation state: in a salt it's usually smaller, and in an alloy it also counts how the atoms share the space.", "Our own script averages the atoms' charges, and gives any maximum of the density on a bond between two like atoms of a non-metal or metalloid to those atoms.", "Electrons between the atoms, as in an electride, count as an atom's unless the density has a maximum there."], "structure": {"cell": {"a": 5.102}, "sites": [["La", "3c", 0, 0.5, 0.5], ["Sc", "1a", 0, 0, 0], ["O", "1b", 0.5, 0.5, 0.5]], "relaxed_in": "r²SCAN+rVV10", "starting_structure": "a calculated one from the Alexandria database"}, "values": {"mean_charges_e": {"La": 0.48, "Sc": 0.03, "O": -1.46}, "mean_basin_volumes_Å3": {"La": 30.9, "Sc": 27.7, "O": 12.5}}, "ground_state": {"method": "r²SCAN+rVV10", "program": "our DFT code", "energy_above_hull_meV_per_atom": 55, "magnetic_order": "none"}, "run_times": {"this_property": ["Our DFT code, r²SCAN+rVV10 single point with Bader charges (5 atoms, 686 k-points): 12 s on 4 vCPUs (AMD EPYC)."]}}